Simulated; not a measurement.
{"material": "amorphous Ge₀.₈Sc₀.₂O₁.₉ on GaN", "family": "amorphous insulators on GaN and silicon carbide", "design": {"channel": "GaN", "host": "Ge", "guest": "Sc", "share": 0.2, "nitrogen": 0}, "what": "one cell of amorphous Ge₀.₈Sc₀.₂O₁.₉", "formula": "Sc8Ge32O76", "method": "Quenched from the melt with the learned potential PET-MAD, which also gave the vibrations, and relaxed with its cell in r²SCAN (our DFT code). The gap with vibrations is from one snapshot, so its difference from the gap at rest is noisy. A gap is at Γ. It passes over one filled level for every 20 anions, and up to as many empty ones that are spread over fewer than ten atoms. The optical permittivity is from r²SCAN in VASP.", "check_against_measurements": {"summary": "Barriers for holes were compared with 18 photoemission values from three groups, mostly of simple oxides on GaN. A change of insulator within one group's values was 0.63 eV off, against 1.03 eV for predicting no change, but among the metal oxides alone it was hardly better than predicting no change. Barriers for electrons failed the same check (1.6 eV off, no better than no change), and oxynitrides, the interface's own dipole and the other properties are unchecked.", "properties": {"barrier for holes": {"bar": "missed, with an error in a change of 0.63 eV, where 0.5 was allowed and predicting no change gives 1.03", "least_change_taken_as_resolved": "0.65 eV"}}, "failed": {"barrier for electrons": "an error in a change of 1.63 eV, against a bar of 0.50 and 1.60 for predicting no change"}}, "known_limit": "Against 12 measured cases on GaN and SiC, ten of this method's conduction edges were within about 0.8 eV, as often high as low. MgO's was about 3 eV too low, and that of an oxide of Al and Ti 1.5 eV too high. So a change in the barrier for electrons between insulators was no better than predicting none.", "caveats": ["By our own rule, a cell is partly crystallised if its cations' strongest Bragg peak is over half a perfect crystal's. Glassy ones have 0.15 to 0.4 of it, and some lie between.", "The hybrid's gaps of these glasses can miss those of real films by about 2 eV either way. Silica's is 9.9 eV against a measured 8.9 (Afanas'ev and Stesmans, 2000), and MgO's barriers on GaN are 2.3 eV for holes and 0.1 for electrons, against a measured 1.2 and 2.8 (Supardan and colleagues, 2019)."], "quench_ps": 14.1, "partly_crystallised": false, "density_g_cm3": 3.504, "optical_permittivity_zz": 2.791, "gap_ev": {"r2scan": 3.623, "hse06": 4.817, "dielectric_dependent_pbe0": 6.721, "dielectric_dependent_pbe0_with_vibrations": 6.422}, "cations": {"Ge": {"anions_around": 4.25, "median_bond_angstrom": 1.767}, "Sc": {"anions_around": 5.375, "median_bond_angstrom": 2.123}}, "largest_force_left_ev_angstrom": 0.03, "structure_from_learned_potential": {"lattice_angstrom": [[12.334, 0.0, 0.0], [0.0, 12.334, 0.0], [0.0, 0.0, 12.334]], "sites_fractional": [["O", 0.4159, 0.2159, 0.8641], ["O", 0.2876, 0.448, 0.5115], ["O", 0.3743, 0.7568, 0.0891], ["O", 0.7169, 0.9067, 0.4596], ["Ge", 0.1013, 0.8827, 0.2383], ["O", 0.2013, 0.8528, 0.9576], ["O", 0.6576, 0.3338, 0.2749], ["Ge", 0.9334, 0.1793, 0.1623], ["Sc", 0.0266, 0.8659, 0.895], ["Ge", 0.6231, 0.5522, 0.6085], ["O", 0.1523, 0.0313, 0.536], ["Ge", 0.4002, 0.0811, 0.8138], ["Ge", 0.2045, 0.5075, 0.0757], ["O", 0.7664, 0.9128, 0.0232], ["Ge", 0.7, 0.7813, 0.5256], ["O", 0.1362, 0.7817, 0.5921], ["Ge", 0.4086, 0.5251, 0.2482], ["Sc", 0.4886, 0.1761, 0.5789], ["Ge", 0.2768, 0.343, 0.6053], ["Ge", 0.9238, 0.6295, 0.4446], ["O", 0.1967, 0.6313, 0.99], ["O", 0.1534, 0.7559, 0.1761], ["O", 0.2599, 0.0498, 0.8228], ["O", 0.6717, 0.6409, 0.5111], ["Ge", 0.2403, 0.7513, 0.0515], ["Ge", 0.0753, 0.6765, 0.6607], ["O", 0.2636, 0.1041, 0.2917], ["O", 0.6122, 0.6091, 0.7398], ["O", 0.1766, 0.2393, 0.108], ["O", 0.6455, 0.9944, 0.8659], ["O", 0.5359, 0.2893, 0.6787], ["Ge", 0.5404, 0.2924, 0.2026], ["O", 0.9807, 0.7482, 0.7494], ["O", 0.5918, 0.7581, 0.1729], ["O", 0.5461, 0.5965, 0.9671], ["O", 0.0771, 0.0188, 0.9444], ["Sc", 0.005, 0.1156, 0.8295], ["Ge", 0.718, 0.2397, 0.3633], ["O", 0.4695, 0.0441, 0.4558], ["O", 0.5508, 0.8103, 0.5325], ["O", 0.5498, 0.7972, 0.9573], ["O", 0.7011, 0.1034, 0.3133], ["O", 0.8448, 0.7484, 0.4521], ["O", 0.8814, 0.0607, 0.1142], ["O", 0.3545, 0.8751, 0.4298], ["Ge", 0.5093, 0.5777, 0.8294], ["O", 0.433, 0.9848, 0.9134], ["O", 0.4562, 0.0634, 0.6886], ["O", 0.8574, 0.5034, 0.4329], ["O", 0.9578, 0.278, 0.0671], ["O", 0.9656, 0.8451, 0.0371], ["O", 0.8631, 0.8924, 0.8263], ["Sc", 0.2603, 0.0162, 0.4207], ["Ge", 0.0411, 0.0076, 0.6142], ["O", 0.2788, 0.5536, 0.1978], ["O", 0.1601, 0.8894, 0.3645], ["Sc", 0.2506, 0.5231, 0.8403], ["O", 0.088, 0.5291, 0.1652], ["O", 0.9283, 0.9181, 0.5832], ["O", 0.2916, 0.0672, 0.0534], ["O", 0.1237, 0.4281, 0.9828], ["Ge", 0.4523, 0.325, 0.7816], ["Ge", 0.2196, 0.003, 0.9509], ["O", 0.1339, 0.9837, 0.1482], ["Ge", 0.0895, 0.2925, 0.0074], ["O", 0.0457, 0.1517, 0.2514], ["O", 0.0427, 0.2628, 0.4529], ["O", 0.992, 0.6542, 0.3221], ["O", 0.145, 0.5904, 0.7452], ["O", 0.3769, 0.6129, 0.8096], ["O", 0.3377, 0.2269, 0.5585], ["O", 0.3271, 0.3893, 0.7368], ["O", 0.4414, 0.566, 0.376], ["O", 0.3418, 0.6717, 0.5548], ["Ge", 0.1207, 0.6206, 0.267], ["Ge", 0.4921, 0.8986, 0.4445], ["Ge", 0.5598, 0.0962, 0.3479], ["Ge", 0.8801, 0.8376, 0.6945], ["O", 0.1433, 0.3266, 0.6472], ["O", 0.9955, 0.1466, 0.6538], ["Ge", 0.9697, 0.1738, 0.3731], ["Sc", 0.2388, 0.7597, 0.4724], ["O", 0.4901, 0.1659, 0.2447], ["Ge", 0.8246, 0.4089, 0.5339], ["O", 0.7546, 0.7877, 0.6596], ["Ge", 0.5106, 0.7063, 0.0647], ["O", 0.4296, 0.3873, 0.2157], ["O", 0.7162, 0.4461, 0.6149], ["O", 0.3236, 0.4634, 0.9988], ["Ge", 0.2071, 0.1099, 0.1645], ["Sc", 0.8585, 0.9115, 0.3938], ["O", 0.5924, 0.2068, 0.445], ["Ge", 0.8746, 0.9157, 0.1236], ["O", 0.4954, 0.5758, 0.147], ["O", 0.2025, 0.6384, 0.3764], ["O", 0.5084, 0.4309, 0.8602], ["O", 0.9596, 0.8851, 0.25], ["O", 0.8012, 0.283, 0.4697], ["O", 0.0864, 0.2391, 0.8799], ["O", 0.4956, 0.4972, 0.583], ["Ge", 0.6295, 0.8924, 0.1927], ["O", 0.0518, 0.9698, 0.7502], ["O", 0.5612, 0.3132, 0.0668], ["O", 0.5718, 0.9809, 0.0984], ["Ge", 0.0257, 0.2748, 0.5938], ["Ge", 0.5557, 0.9378, 0.9622], ["Ge", 0.7816, 0.9873, 0.9029], ["O", 0.8545, 0.1032, 0.8817], ["O", 0.9941, 0.6057, 0.5663], ["O", 0.9291, 0.0557, 0.431], ["Sc", 0.4815, 0.4462, 0.032], ["O", 0.926, 0.3691, 0.6253], ["O", 0.5516, 0.94, 0.3109], ["O", 0.8655, 0.2322, 0.2833], ["O", 0.7679, 0.8944, 0.2304], ["Ge", 0.3866, 0.5507, 0.5082]]}, "structure_after_r2scan": {"lattice_angstrom": [[12.442, 0.23, 0.228], [0.23, 12.006, 0.243], [0.228, 0.243, 12.387]], "sites_fractional": [["O", 0.4132, 0.2103, 0.8673], ["O", 0.3037, 0.4477, 0.5032], ["O", 0.3762, 0.7595, 0.0825], ["O", 0.7087, 0.9238, 0.4751], ["Ge", 0.0939, 0.8828, 0.2376], ["O", 0.1973, 0.8544, 0.9582], ["O", 0.66, 0.3309, 0.2855], ["Ge", 0.9299, 0.187, 0.1556], ["Sc", 0.0232, 0.8662, 0.8949], ["Ge", 0.6276, 0.5482, 0.6045], ["O", 0.1532, 0.0258, 0.5327], ["Ge", 0.3966, 0.0737, 0.8198], ["Ge", 0.2048, 0.5016, 0.0795], ["O", 0.7649, 0.927, 0.0247], ["Ge", 0.7077, 0.7849, 0.5285], ["O", 0.1288, 0.7851, 0.5909], ["Ge", 0.4067, 0.524, 0.2524], ["Sc", 0.4972, 0.163, 0.585], ["Ge", 0.285, 0.3413, 0.6002], ["Ge", 0.9222, 0.6402, 0.4412], ["O", 0.2019, 0.6312, 0.9944], ["O", 0.1543, 0.7536, 0.1784], ["O", 0.2575, 0.0487, 0.8226], ["O", 0.7003, 0.6371, 0.5198], ["Ge", 0.2429, 0.7513, 0.053], ["Ge", 0.0651, 0.6772, 0.6596], ["O", 0.2575, 0.1123, 0.2807], ["O", 0.5999, 0.607, 0.7312], ["O", 0.1673, 0.2556, 0.1005], ["O", 0.6417, 0.0098, 0.8711], ["O", 0.5358, 0.2844, 0.6757], ["Ge", 0.5391, 0.2915, 0.2282], ["O", 0.9754, 0.7478, 0.7554], ["O", 0.5847, 0.7437, 0.1749], ["O", 0.5332, 0.5929, 0.9572], ["O", 0.066, 0.0262, 0.9451], ["Sc", 0.0039, 0.1263, 0.8239], ["Ge", 0.7296, 0.2354, 0.37], ["O", 0.4878, 0.0299, 0.4698], ["O", 0.5559, 0.7874, 0.5259], ["O", 0.5681, 0.7938, 0.9616], ["O", 0.726, 0.0901, 0.3243], ["O", 0.8415, 0.7653, 0.4435], ["O", 0.8725, 0.0693, 0.1175], ["O", 0.3538, 0.8747, 0.4266], ["Ge", 0.4966, 0.5765, 0.8225], ["O", 0.4295, 0.9746, 0.9216], ["O", 0.4613, 0.0518, 0.6988], ["O", 0.8666, 0.5079, 0.4282], ["O", 0.9515, 0.2887, 0.0563], ["O", 0.9625, 0.8441, 0.0395], ["O", 0.8583, 0.8999, 0.8299], ["Sc", 0.2523, 0.0153, 0.4081], ["Ge", 0.0455, 0.0, 0.6179], ["O", 0.2794, 0.5579, 0.1983], ["O", 0.1582, 0.8891, 0.3583], ["Sc", 0.2382, 0.5182, 0.8389], ["O", 0.0941, 0.5175, 0.1767], ["O", 0.9268, 0.9266, 0.5946], ["O", 0.2779, 0.0796, 0.0425], ["O", 0.1226, 0.4436, 0.9739], ["Ge", 0.449, 0.3191, 0.778], ["Ge", 0.2072, 0.0073, 0.9516], ["O", 0.1363, 0.9831, 0.1443], ["Ge", 0.0837, 0.3051, 0.9961], ["O", 0.0442, 0.1541, 0.239], ["O", 0.0531, 0.2637, 0.4401], ["O", 0.9996, 0.6627, 0.3216], ["O", 0.137, 0.5832, 0.7401], ["O", 0.3637, 0.6102, 0.8084], ["O", 0.3479, 0.2196, 0.5614], ["O", 0.3242, 0.3867, 0.7325], ["O", 0.4351, 0.5935, 0.366], ["O", 0.3394, 0.6733, 0.5578], ["Ge", 0.1295, 0.6157, 0.2707], ["Ge", 0.4895, 0.8842, 0.4472], ["Ge", 0.5843, 0.0778, 0.3654], ["Ge", 0.8731, 0.8415, 0.7015], ["O", 0.1491, 0.3273, 0.6324], ["O", 0.0022, 0.1473, 0.6484], ["Ge", 0.9736, 0.1819, 0.3664], ["Sc", 0.234, 0.7585, 0.4709], ["O", 0.5094, 0.1544, 0.2685], ["Ge", 0.8307, 0.41, 0.5305], ["O", 0.7536, 0.7907, 0.6639], ["Ge", 0.5111, 0.699, 0.0621], ["O", 0.4273, 0.3794, 0.2682], ["O", 0.7187, 0.4341, 0.6148], ["O", 0.3216, 0.4449, 0.0113], ["Ge", 0.1959, 0.1187, 0.1588], ["Sc", 0.8353, 0.9402, 0.3783], ["O", 0.614, 0.1905, 0.4575], ["Ge", 0.8697, 0.9189, 0.1222], ["O", 0.4921, 0.5603, 0.1407], ["O", 0.2, 0.6318, 0.3845], ["O", 0.502, 0.4247, 0.854], ["O", 0.9535, 0.895, 0.2489], ["O", 0.8154, 0.2811, 0.4676], ["O", 0.0843, 0.2512, 0.8707], ["O", 0.5076, 0.4973, 0.5635], ["Ge", 0.6242, 0.8791, 0.1907], ["O", 0.0585, 0.9697, 0.7558], ["O", 0.5536, 0.3103, 0.0906], ["O", 0.563, 0.9757, 0.1018], ["Ge", 0.0361, 0.275, 0.5815], ["Ge", 0.5565, 0.9382, 0.9655], ["Ge", 0.7775, 0.0028, 0.902], ["O", 0.8521, 0.1176, 0.8745], ["O", 0.9802, 0.6176, 0.5685], ["O", 0.932, 0.0597, 0.4239], ["Sc", 0.4797, 0.4361, 0.0233], ["O", 0.9346, 0.3711, 0.6167], ["O", 0.5606, 0.9272, 0.3167], ["O", 0.8679, 0.2431, 0.2786], ["O", 0.7611, 0.8839, 0.2258], ["Ge", 0.3938, 0.5569, 0.5013]]}, "run_times": ["r²SCAN and HSE06 on the channel's crystal in our DFT code (4 atoms): 11 s on 16 vCPUs (Intel Xeon).", "melt, quench and vibrations of the glass with PET-MAD, 6 runs (116 atoms): 2,376 to 3,223 s each on 4 vCPUs (AMD EPYC).", "r²SCAN relaxation of the glass in our DFT code, 6 runs (116 atoms): 226 to 711 s each on 16 vCPUs (AMD EPYC, Intel Xeon).", "levels of the glass in our DFT code, once with HSE06 and twice with dielectric-dependent PBE0, 6 runs (116 atoms): 438 to 780 s each on 16 vCPUs (AMD EPYC).", "melt and quench of the insulator on the channel with PET-MAD, 10 runs (293 atoms): 1,274 to 1,779 s each on 16 vCPUs (AMD EPYC).", "r²SCAN relaxation of the stack in our DFT code, 10 runs (383 atoms): 318 to 1,146 s each on 16 vCPUs (AMD EPYC)."]}